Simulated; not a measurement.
{"formula": "Ca2SnGe", "space_group": "P2_1/m", "property": "electric field gradients and quadrupole couplings", "method": {"name": "r²SCAN", "program": "dft", "known_error": "In our tests on 74 crystals, 83 quadrupole couplings of various elements lay typically 10% from the measured ones, and within 25% four times in five, though small ones can be far off."}, "notes": ["The gradients are for atoms at rest. Vzz is the tensor's principal value of largest size. A coupling is the size of eQVzz/h, for the isotope's tabulated quadrupole moment Q (Stone, IAEA, INDC(NDS)-0833, 2021). A site's number counts its element's sites in the structure's order.", "Spin–orbit coupling is left out, which can move the gradients at and beside Sn. In our tests it moved some heavy elements' by next to nothing, and Bi's in Bi₂Se₃ by over half."], "caution": "Some of these results are doubtful; see the notes after them.", "structure": {"cell": {"a": 6.09, "b": 4.169, "c": 8.99, "beta": 105.56}, "sites": [["Ca", "2e", 0.1911, 0.25, 0.4238], ["Ca", "2e", 0.7157, 0.25, 0.939], ["Sn", "2e", 0.6303, 0.25, 0.2899], ["Ge", "2e", 0.1293, 0.25, 0.7927]], "relaxed_in": "r²SCAN", "starting_structure": "a calculated one from the Alexandria database"}, "values": {"sites": {"Ca1": {"Vzz_1e21_V_per_m2": -0.83, "asymmetry": 0.81, "Vzz_axis": "along b", "isotope": "43Ca", "quadrupole_coupling_size_MHz": 0.82, "highest_NQR_line_MHz": 0.163}, "Ca2": {"Vzz_1e21_V_per_m2": -0.86, "asymmetry": 0.81, "Vzz_axis": "along b", "isotope": "43Ca", "quadrupole_coupling_size_MHz": 0.85, "highest_NQR_line_MHz": 0.169}, "Sn": {"Vzz_1e21_V_per_m2": -19.8, "asymmetry": 0.61}, "Ge": {"Vzz_1e21_V_per_m2": -10.2, "asymmetry": 0.27, "isotope": "73Ge", "quadrupole_coupling_size_MHz": 48.5, "highest_NQR_line_MHz": 8.04}}}, "ground_state": {"method": "r²SCAN", "program": "dft", "energy_above_hull_meV_per_atom": 17, "magnetic_order": "none"}, "notes_on_the_results": {"notes": ["At Sn and Ge, a coarser mesh of k-points may change the gradient by up to a quarter, or by 0.04 × 10²¹ V/m² where it is small.", "Where the asymmetry is near 1, Vzz's sign and axis say little."]}, "run_times": {"this_property": ["r²SCAN single point with electric field gradients, 2 runs (8 atoms): 15 s (864 k-points) and 29 s (1,820 k-points) on 16 vCPUs (AMD EPYC)."]}}